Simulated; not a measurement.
{"formula": "Mg4P6N12S", "space_group": "I-43m", "property": "Raman spectrum", "method": {"name": "harmonic modes at Γ, from force constants, Born charges and Raman tensors by perturbation theory in r²SCAN, with Placzek's formula for a powder's areas at 532 nm and 300 K, off resonance", "program": "The DFT code, with our own scripts for the modes, their symmetries and their areas", "known_error": "In our tests on 40 insulators, half of 110 measured Raman lines were met within 1.4%, and nine in ten within 7%; the line of largest area was the one that is measured strongest in 8 of 10 crystals (whose spectra we took from memory), and no efficiency was set against a measured one."}, "notes": ["Strongest means of largest area. Widths aren't calculated, and a narrow line may stand taller.", "Only a few kinds of bond are examined in naming a mode's motion, so it may also stretch others.", "The remaining notes are on the crystal's structure and ground state.", "The gap in r²SCAN is typically 20 to 30% too narrow, by our tests."], "structure": {"cell": {"a": 8.285}, "sites": [["Mg", "8c", 0.1713, 0.1713, 0.1713], ["P", "12d", 0.25, 0.5, 0], ["N", "24g", 0.1428, 0.1428, 0.4173], ["S", "2a", 0, 0, 0]], "relaxed_in": "r²SCAN", "starting_structure": "a measured one from the Crystallography Open Database"}, "values": {"lines_allowed_by_symmetry": 18, "strongest_line_cm-1": 714, "strongest_line_percent_of_area": 59, "strongest_line_efficiency_1e-9_per_cm_per_sr": 63, "total_efficiency_1e-9_per_cm_per_sr": 110, "lines": [{"frequency_cm-1": 190, "symmetry": "T2", "area_percent_of_strongest": "<1", "kinetic_energy_and_motion": "S 47%, Mg 35%"}, {"frequency_cm-1": 214, "symmetry": "T2", "area_percent_of_strongest": 10, "kinetic_energy_and_motion": "N 58%, Mg 21%"}, {"frequency_cm-1": 287, "symmetry": "E", "area_percent_of_strongest": "<1", "kinetic_energy_and_motion": "Mg 95%"}, {"frequency_cm-1": 308, "symmetry": "A1", "area_percent_of_strongest": 14, "kinetic_energy_and_motion": "Mg 76%, N 24%"}, {"frequency_cm-1": 314, "symmetry": "T2", "area_percent_of_strongest": "<1", "kinetic_energy_and_motion": "Mg 50%, N 28%"}, {"frequency_cm-1": 345, "symmetry": "T2", "area_percent_of_strongest": 8, "kinetic_energy_and_motion": "Mg 51%, S 27%, N 21%"}, {"frequency_cm-1": 404, "symmetry": "E", "area_percent_of_strongest": "<1", "kinetic_energy_and_motion": "N 78%, P 21%"}, {"frequency_cm-1": 431, "symmetry": "A1", "area_percent_of_strongest": "<1", "kinetic_energy_and_motion": "N 80%, Mg 20%"}, {"frequency_cm-1": 450, "symmetry": "T2", "area_percent_of_strongest": 19, "kinetic_energy_and_motion": "N 76%"}, {"frequency_cm-1": 567, "symmetry": "T2", "area_percent_of_strongest": 5, "kinetic_energy_and_motion": "P 49%, N 47%"}, {"frequency_cm-1": 603, "symmetry": "T2", "area_percent_of_strongest": "<1", "kinetic_energy_and_motion": "N 46%, P 45%"}, {"frequency_cm-1": 674, "symmetry": "E", "area_percent_of_strongest": "<1", "kinetic_energy_and_motion": "P 50%, N 47%"}, {"frequency_cm-1": 714, "symmetry": "A1", "area_percent_of_strongest": 100, "kinetic_energy_and_motion": "N 96%"}, {"frequency_cm-1": 759, "symmetry": "E", "area_percent_of_strongest": 4, "kinetic_energy_and_motion": "N 83%, P 16%"}, {"frequency_cm-1": 851, "symmetry": "T2", "area_percent_of_strongest": "<1", "kinetic_energy_and_motion": "P 57%, N 43%; stretches P–N"}, {"frequency_cm-1": 898, "symmetry": "T2", "area_percent_of_strongest": 4, "kinetic_energy_and_motion": "N 51%, P 49%; stretches P–N"}, {"frequency_cm-1": 1035, "symmetry": "T2", "area_percent_of_strongest": 1, "kinetic_energy_and_motion": "N 84%, P 16%; stretches P–N"}, {"frequency_cm-1": 1141, "symmetry": "E", "area_percent_of_strongest": 4, "kinetic_energy_and_motion": "N 89%; stretches P–N"}], "optical_modes_by_where_symmetry_allows_them": {"Raman": "3A1 + 5E", "Raman and infrared": "10T2", "neither Raman nor infrared": "2A2 + 7T1"}, "mean_electronic_permittivity": 3.69}, "ground_state": {"method": "r²SCAN", "program": "dft", "energy_above_hull_meV_per_atom": 0, "magnetic_order": "none"}, "notes_on_the_results": {"notes": ["In the vibration at 714 cm⁻¹, with the largest move of an atom taken as 0.1 Å, the first-order changes of length include +0.04 Å for P–N (1.63 Å long), −0.11 Å for Mg–N (2.07 Å long) and +0.03 Å for Mg–S (2.46 Å long).", "Polar modes are given at their transverse frequencies, with only the Raman area that is scattered within about 15 cm⁻¹ of those. Their longitudinal and oblique waves scatter at other frequencies, up to 1175 cm⁻¹, and are left out of the lines, the total and the shares.", "A separate calculation of its harmonic spectrum, by frozen waves, found no imaginary mode at its own wavevectors."]}, "run_times": {"this_property": ["r²SCAN DFPT Γ-point phonons, permittivity and Born charges with their ground state (23 atoms, 32 k-points, further k-points of its own for the field's response): 92 s on 16 vCPUs (Intel Xeon).", "r²SCAN DFPT Raman tensors and χ⁽²⁾ with their ground state (23 atoms, 3×3×3 k-mesh, further k-points of its own for the field's response): 26 s on 16 vCPUs (AMD EPYC).", "Together these used 31 vCPU-minutes."]}}